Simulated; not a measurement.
{"formula": "YAg3Ga3", "space_group": "P2_1/m", "property": "electric field gradients and quadrupole couplings", "method": {"name": "r²SCAN", "program": "dft", "known_error": "In our tests on 74 crystals, 83 quadrupole couplings of various elements lay typically 10% from the measured ones, and within 25% four times in five, though small ones can be far off."}, "notes": ["The gradients are for atoms at rest. Vzz is the tensor's principal value of largest size. A coupling is the size of eQVzz/h, for the isotope's tabulated quadrupole moment Q (Stone, IAEA, INDC(NDS)-0833, 2021). A site's number counts its element's sites in the structure's order."], "caution": "Some of these results are doubtful; see the notes after them.", "values": {"sites": {"Y": {"Vzz_1e21_V_per_m2": 2.02, "asymmetry": 0.39}, "Ag1": {"Vzz_1e21_V_per_m2": 2.01, "asymmetry": 0.84}, "Ag2": {"Vzz_1e21_V_per_m2": -3.09, "asymmetry": 0.6}, "Ag3": {"Vzz_1e21_V_per_m2": -1.78, "asymmetry": 0.61}, "Ga1": {"Vzz_1e21_V_per_m2": 5.16, "asymmetry": 0.06, "Vzz_axis": "at 82° to its shortest bond (to Ga)", "isotope": "69Ga", "quadrupole_coupling_size_MHz": 21.3, "highest_NQR_line_MHz": 10.7}, "Ga2": {"Vzz_1e21_V_per_m2": -2.55, "asymmetry": 0.96, "Vzz_axis": "at 21° to its shortest bond (to Ag)", "isotope": "69Ga", "quadrupole_coupling_size_MHz": 10.5, "highest_NQR_line_MHz": 6.03}, "Ga3": {"Vzz_1e21_V_per_m2": 2.69, "asymmetry": 0.34, "Vzz_axis": "towards a neighbouring Ga", "isotope": "69Ga", "quadrupole_coupling_size_MHz": 11.1, "highest_NQR_line_MHz": 5.67}}}, "structure": {"cell": {"a": 6.847, "b": 4.328, "c": 9.351, "beta": 110.66}, "sites": [["Y", "2e", 0.2335, 0.25, 0.1197], ["Ag", "2e", 0.0007, 0.25, 0.7495], ["Ag", "2e", 0.1191, 0.25, 0.4576], ["Ag", "2e", 0.6733, 0.25, 0.3575], ["Ga", "2e", 0.433, 0.25, 0.8421], ["Ga", "2e", 0.5836, 0.25, 0.6082], ["Ga", "2e", 0.7743, 0.25, 0.1076]], "relaxed_in": "r²SCAN", "starting_structure": "a calculated one from the Alexandria database"}, "ground_state": {"method": "r²SCAN", "program": "dft", "energy_above_hull_meV_per_atom": 89, "magnetic_order": "none"}, "notes_on_the_results": {"notes": ["By Löwdin's projections, Ga1's p orbital along the axis of Vzz holds 0.70 electrons, and the two across it 0.80 each on average; Ga2's p orbital along the axis of Vzz holds 0.82 electrons, and the two across it 0.84 each on average; Ga3's p orbital along the axis of Vzz holds 0.83 electrons, and the two across it 0.85 each on average. These counts move charge from anions to cations, so they compare only between sites with like neighbours, and to about 0.03 electron. In our tests an imbalance of under 0.2 electron followed the gradient poorly.", "At Y, Ag1, Ag2 and Ag3, a coarser mesh of k-points may change the gradient by up to a quarter, or by 0.04 × 10²¹ V/m² where it is small.", "Where the asymmetry is near 1, Vzz's sign and axis say little."]}, "run_times": {"this_property": ["r²SCAN single point with electric field gradients, 2 runs (14 atoms): 14 s (336 k-points) and 59 s (700 k-points) on 16 vCPUs.", "r²SCAN single point (14 atoms, 336 k-points): 42 s on 16 vCPUs (Intel Xeon).", "Together these used 31 vCPU-minutes."]}}